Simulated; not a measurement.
{"formula": "KHfCl14", "space_group": "P1", "property": "band gap", "method": {"name": "HSE06, without phonons or spin–orbit coupling, but for the values that name the coupling", "program": "dft", "known_error": "We have no test on such magnets, and in our tests on 44 magnetic insulators of 3d metals HSE06 missed the measured gap by 0.7 eV on average."}, "notes": ["That is with the moments along c, and is only an estimate, since a magnet's band edges may be other states in the two methods.", "Coordinates of k are in the reciprocal axes of the conventional cell.", "The remaining notes are on the crystal's structure and ground state.", "DFT overbinds the Cl₃⁻ ion. In our test of the free ion, Cl⁻ and Cl₂ bind by 1.07 eV in CCSD(T), but by 1.50 in r²SCAN and 1.29 in HSE06. So a crystal that holds it can seem more stable than it is, by about that difference for each ion. In our tests on three salts of Br₃⁻ and I₃⁻, which are measured from the solid halogens, r²SCAN and HSE06 differed by under 0.1 eV, against 0.6 to 0.7 for those of F₃⁻.", "r²SCAN+rVV10 can choose the wrong magnetic order, or give one to a crystal that really has none."], "caution": "The crystal's structure or ground state is in some doubt; see the notes after the results.", "values": {"band_gap_eV": 1.2, "gap_type": "direct", "valence_top_at": "zone-boundary point k = (0, 0.5, −0.5)", "conduction_bottom_at": "zone-boundary point k = (0, 0.5, −0.5)", "least_direct_gap_eV": 1.2, "band_gap_with_spin_orbit_eV": 1.19, "sizes_of_the_largest_moments_within_atomic_spheres_μB": {"Cl": 0.31}}, "structure": {"cell": {"a": 6.906, "b": 7.599, "c": 10.943, "alpha": 103.46, "beta": 106.79, "gamma": 111.41}, "sites": [["K", "1a", 0, 0, 0], ["Hf", "1a", 0.3498, 0.8123, 0.8291], ["Cl", "1a", 0.1576, 0.8023, 0.2122], ["Cl", "1a", 0.0116, 0.5919, 0.8471], ["Cl", "1a", 0.0111, 0.5193, 0.5786], ["Cl", "1a", 0.0794, 0.5411, 0.4129], ["Cl", "1a", 0.1843, 0.0226, 0.7675], ["Cl", "1a", 0.404, 0.4045, 0.2525], ["Cl", "1a", 0.4138, 0.4707, 0.0818], ["Cl", "1a", 0.4002, 0.3408, 0.5077], ["Cl", "1a", 0.502, 0.5755, 0.869], ["Cl", "1a", 0.4964, 0.1479, 0.5743], ["Cl", "1a", 0.5814, 0.0507, 0.0581], ["Cl", "1a", 0.595, 0.8931, 0.7102], ["Cl", "1a", 0.78, -0.0027, 0.4182], ["Cl", "1a", 0.9013, 0.8646, 0.2842]], "relaxed_in": "r²SCAN+rVV10", "starting_structure": "a calculated one from the Alexandria database"}, "ground_state": {"method": "r²SCAN+rVV10", "program": "dft", "energy_above_hull_meV_per_atom": 107, "band_gap_eV": 0.52, "band_gap_with_spin_orbit_eV": 0.51, "magnetic_order": "ferromagnetic", "kind_of_order_is_decided_in_this_method": false}, "notes_on_the_results": {"notes": ["Both edges belong to the minority spin.", "The conduction bands are as low at the zone-boundary point k = (0, 0.5, 0), to within 0.01 eV.", "The gap with spin–orbit coupling is HSE06's, less the 0.01 eV that the coupling takes from the gap in r²SCAN+rVV10 on this structure.", "The remaining notes are on the crystal's structure and ground state.", "The crystal's relaxation moved far from the starting structure.", "Started from a learned potential's guess instead, DFT relaxes the crystal into another form, with space group P1 and 28.12 Å³ per atom, which is 30 meV per atom lower, and which the energy above the hull doesn't count.", "The magnetic order is undecided, since the lowest states are too close to rank with confidence."]}, "run_times": {"this_property": ["HSE06 single point with band energies (16 atoms, 18 k-points, bands at 11 k-points, spin-polarised): 2.9 min on 16 vCPUs (Intel Xeon)."]}}